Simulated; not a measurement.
{"formula": "ScIr4Ga3", "space_group": "P4/mmm", "property": "optical response and colour of a metal", "method": {"name": "r²SCAN", "program": "dft", "known_error": "In our tests on 21 metals, its reflectance near 633 nm missed the measured one by 4 percentage points in the median, but by 19 to 28 in copper, TiN and AuAl₂, and in an earlier test by 38 in VN."}, "notes": ["The spectrum is that of independent particles, without local fields or spin–orbit coupling. The free electrons' damping isn't calculated, but taken as 0.1 eV. The transitions between bands are smeared by 0.1 eV, and their lifetimes, which would smooth peaks and dips, are left out.", "A reflectance is a flat surface's at normal incidence, and the colour is that of its mirror reflection in daylight. They and ε are means over polarisations. The film is free-standing and has that mean ε, and the sunlight is AM1.5G. The sphere is far smaller than the wavelength, and a value for a range is a mean over photon energy.", "The lowest plasmon is taken as the first energy at which ε₁ rises through zero with an ε₂ under 2, or under 5 if that zero is sharp. The strongest peak of energy loss can lie far higher. Over 8 eV ε₁ often grazes zero, so the plasmon can be many eV wide, and another zero could have counted. Its energy hasn't been tested against measurement."], "structure": {"cell": {"a": 4.228, "c": 6.463}, "sites": [["Sc", "1a", 0, 0, 0], ["Ir", "4i", 0, 0.5, 0.2645], ["Ga", "1b", 0, 0, 0.5], ["Ga", "1c", 0.5, 0.5, 0], ["Ga", "1d", 0.5, 0.5, 0.5]], "relaxed_in": "r²SCAN", "starting_structure": "a calculated one from the Alexandria database"}, "values": {"unscreened_plasma_energy_of_free_electrons_eV": 3.84, "least_unscreened_plasma_energy_over_polarisations_eV": 3.47, "polarisation_of_plasmon_and_onset": "along c", "lowest_plasmon_eV": 20.12, "interband_onset_eV": null, "reflectance_percent": {"450 nm": 49, "550 nm": 47, "633 nm": 47, "650 nm": 46}, "permittivity_at_633_nm": {"ε1": 8.6, "ε2": 17}, "interband_ε2": {"0.5 eV": 77, "0.75 eV": 43, "1 eV": 19, "1.25 eV": 14, "1.5 eV": 14, "2 eV": 17, "3 eV": 18, "5 eV": 12}, "colour_CIELAB": {"L*": 74, "a*": 0, "b*": -2, "C*": 2}, "sunlight_absorbed_by_an_opaque_piece_percent": 48, "daylight_through_a_10_nm_film_percent": 26, "width_of_hyperbolic_range_eV": 0.0, "absorption_of_a_small_sphere_in_water_um2_per_um3": {"400 to 700 nm": 11, "700 to 1350 nm": 6.5}, "mean_interband_ε2_from_800_to_2500_nm": 28}, "ground_state": {"method": "r²SCAN", "program": "dft", "energy_above_hull_meV_per_atom": 0, "magnetic_order": "none"}, "notes_on_the_results": {"notes": ["The free electrons' plasma energy is 3.84 eV (3.5 across c and 4.5 along c). The plasmon is given for light polarised along c, where the crystal conducts best. That polarisation's ε₁ first rises through zero at 1.47 eV, but with an ε₂ of 10 that is too damped to count as a plasmon. The lowest zero that is sharp, or has little loss, is the plasmon at 20.12 eV.", "Up to 8 eV, the mean ε₂ of the transitions between bands has local peaks of 106 at 0.4 eV and 20 at 2.8 eV. For light polarised along c, the ε₂ of the transitions between bands is already over 1 at 0.3 eV, the lowest energy that is looked at, so no onset is given. A clear window, in which it stays under 1 just above the plasmon, is looked for only where the plasmon lies under 5 eV.", "At 633 nm, by axis, ε is 11 + 15i across c and 3.5 + 23i along c. Depending on the polarisation, it reflects 43% across c and 54% along c, a contrast of 11 points.", "Between 0.5 and 5 eV, a small sphere of it in water absorbs with its most prominent peak at 1.44 eV, where its cross-section for each volume is 8.8 μm² per μm³ and ε is −2.2 + 11i for the polarisation that absorbs most. By 5 eV that cross-section has risen further, to 39. The sphere's plasmon needs ε₁ near −3.5 and a small ε₂.", "From 6.34 eV to 7.33 eV, ε₁ is negative for one polarisation and positive for another, and that is the widest of several such stretches. But to count as hyperbolic it has to be larger in size than ε₂ in both, and no such range is 0.05 eV wide. Within that stretch it comes nearest at 6.50 eV, where ε is 0.75 + 7.8i across c and −0.85 + 8.8i along c."]}, "run_times": {"this_property": ["r²SCAN single point with independent-particle optics (8 atoms, 500 k-points, 61 empty bands): 22 min on 4 vCPUs (AMD EPYC)."]}}